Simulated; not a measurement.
{"formula": "La6Fe2Cu", "space_group": "Immm", "property": "relaxed structure and formation energy", "method": {"name": "r²SCAN", "program": "dft", "known_error": "On magnetic metals in our tests, it missed measured formation enthalpies by 0.08 eV per atom and volumes by 2% on average. Its competing phases and elements may have used any of our builds. Put on one zero, their energies agreed within 0.13 meV per atom in nine of ten, but about one magnetic run in fifty ended in another state."}, "notes": ["The hull is built from a list of measured and predicted phases of these elements, in the same method. Most of those were relaxed by a learned potential and then loosely by DFT, which in a few left the potential's cell as it was.", "In our tests the cohesive energies of 22 transition metals missed by 0.4 eV per atom on average, and a compound carries its elements' errors in proportion.", "The states at the Fermi level are averaged over about 0.1 eV.", "A label such as La1 counts that element's sites, in the structure's order.", "The formation energy is relative to double hcp La, ferromagnetic bcc Fe and fcc Cu.", "Our list of phases has no other structure of this formula, so none was compared.", "r²SCAN puts the magnetic metals Cr, Fe and Co too low in energy beside many of their compounds, so one that has been made can seem unstable, most of all where that element is among its competing phases. In our tests, the formation energies of CoSb, Co₂P, Zr₂Co, HfCo₂, FeGe, FeSi and Cr₃Si lay about 0.1 to 0.2 eV per atom above measured ones, but those of Pt's alloys with Cr or Fe (CrPt₃, FePt, FePt₃ and Fe₃Pt) lay about as far below.", "r²SCAN can give a metal moments that are too large, or that the real one lacks, and can choose the wrong order."], "caution": "Some of these results are doubtful; see the notes after them.", "structure": {"cell": {"a": 10.047, "b": 9.879, "c": 10.39}, "sites": [["La", "8l", 0, 0.3116, 0.2395], ["La", "8m", 0.1919, 0, 0.183], ["La", "8n", 0.272, 0.321, 0], ["Fe", "4g", 0, 0.1249, 0], ["Fe", "4i", 0, 0, 0.3919], ["Cu", "2b", 0, 0.5, 0.5], ["Cu", "2d", 0.5, 0, 0.5]], "relaxed_in": "r²SCAN", "before_relaxation": {"source": "a guess, made by putting other elements into a known structure and scaling its cell", "space_group": "Immm", "cell": {"a": 9.432, "b": 10.179, "c": 10.549}, "sites": [["La", "8l", 0, 0.3019, 0.2117], ["La", "8m", 0.1938, 0, 0.166], ["La", "8n", 0.3038, 0.3277, 0], ["Fe", "4g", 0, 0.1667, 0], ["Fe", "4i", 0, 0, 0.3596], ["Cu", "2b", 0, 0.5, 0.5], ["Cu", "2d", 0.5, 0, 0.5]]}}, "values": {"formation_energy_eV_per_atom": 0.083, "energy_above_hull_meV_per_atom": 122, "cohesive_energy_eV_per_atom": 4.01, "band_gap_eV": 0.0, "states_at_fermi_level_per_eV_per_atom": 0.86, "unenhanced_sommerfeld_coefficient_mJ_per_K2_per_mol_of_atoms": 2.02, "density_g_per_cm3": 6.5, "volume_Å3_per_atom": 28.65, "magnetic_order": "ferrimagnetic", "kind_of_order_is_decided_in_this_method": true, "net_moment_μB_per_formula_unit": 0.26, "dimensions_of_bonding": 3, "is_polar": false, "nearest_neighbours_Å": {"Fe–Fe": 2.25, "La–Fe": 2.9, "La–Cu": 3.11}, "neighbours": {"La1": "2 Fe at 3.10 and 3.46 Å, 2 Cu at 3.11 and 3.28 Å and 9 La at 3.68 to 3.78 Å", "La2": "3 Fe (1 at 2.90 and 2 at 2.98 Å), 1 Cu at 3.63 Å and 10 La at 3.68 to 3.86 Å", "La3": "3 Fe (2 at 3.10 and 1 at 3.35 Å), 2 Cu at 3.25 and 3.91 Å and 9 La at 3.54 to 3.78 Å", "Fe1 and Fe2": "1 Fe at 2.25 to 2.47 Å and 8 La at 2.90 to 3.46 Å", "Cu1": "12 La (4 at 3.28, 4 at 3.63 and 4 at 3.91 Å) [icosahedron]", "Cu2": "8 La (4 at 3.11 and 4 at 3.25 Å)"}, "shortest_distances_of_other_pairs_Å": {"Fe–Cu": 3.71}, "energy_above_that_mixture_meV_per_atom": 122}, "notes_on_the_results": {"notes": ["DFT reaches this structure both by itself and after a learned potential has taken the relaxation's first steps. No distortion of lower symmetry was looked for, except any that an order of spins or orbitals brings, so the crystal may be unstable against one.", "The crystal's relaxation moved far from the starting structure."]}, "run_times": {"relaxation_and_ground_state": ["The learned potential PET-OMat, first guess at the structure, which DFT may not use (18 atoms): 13 s on 4 vCPUs (AMD EPYC).", "r²SCAN single point, 3 runs (18 atoms): from 45 s (96 k-points, light settings) to 78 s (3×3×3 k-mesh, spin-polarised) on 4 vCPUs (Intel Xeon), summing to 3.2 min.", "r²SCAN single point, 17 runs (spin-polarised): from 15 s (18 atoms, 96 k-points, light settings) to 2.8 min (36 atoms, 48 k-points, light settings) on 16 vCPUs, summing to 18 min.", "r²SCAN relaxation, 4 runs (18 atoms, spin-polarised): from 26 s (3×3×3 k-mesh, 2 steps) to 4.0 min (96 k-points, 17 steps) on 16 vCPUs, summing to 6.0 min.", "r²SCAN single point with band energies (18 atoms, 192 k-points, bands at 107 k-points, spin-polarised): 1.9 min on 16 vCPUs (AMD EPYC).", "Together these used 7.1 vCPU-hours."]}}